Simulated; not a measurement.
{"formula": "Au(AsF6)F", "space_group": "Imma", "property": "relaxed structure and formation energy", "method": {"name": "r²SCAN", "program": "dft", "known_error": "On oxides and halides in our tests, it missed measured formation enthalpies by 0.07 eV per atom and volumes by 1% on average. Its competing phases and elements may have used any of our builds. Put on one zero, their energies agreed within 0.13 meV per atom in nine of ten, but about one magnetic run in fifty ended in another state."}, "notes": ["A learned potential took the relaxation's first steps, and DFT finished it. No distortion of lower symmetry was looked for, except any that an order of spins or orbitals brings, so the crystal may be unstable against one.", "The values with spin–orbit coupling rest on a further run, with no atom moved and the spins started along c. All the others leave it out.", "The hull is built from a list of measured and predicted phases of these elements, in the same method. Most of those were relaxed by a learned potential and then loosely by DFT, which in a few left the potential's cell as it was.", "In our tests the cohesive energies of 22 transition metals missed by 0.4 eV per atom on average, and a compound carries its elements' errors in proportion.", "A label such as F1 counts that element's sites, in the structure's order.", "The formation energy is relative to fcc Au, black As (not its usual form) and F₂ molecules.", "With spin–orbit coupling a gap in r²SCAN is usually too narrow, so it needn't be nearer the real one than the gap without.", "r²SCAN can choose the wrong magnetic order, or give one to a crystal that really has none."], "caution": "Some of these results are doubtful; see the notes after them.", "values": {"formation_energy_eV_per_atom": -1.82, "energy_above_hull_meV_per_atom": 16, "cohesive_energy_eV_per_atom": 3.2, "band_gap_eV": 1.02, "gap_is_direct": false, "least_direct_gap_eV": 1.12, "density_g_per_cm3": 4.69, "volume_Å3_per_atom": 15.91, "magnetic_order": "antiferromagnetic", "kind_of_order_is_decided_in_this_method": true, "net_moment_μB_per_formula_unit": 0.0, "formation_energy_with_spin_orbit_eV_per_atom": -1.821, "band_gap_with_spin_orbit_eV": 0.76, "dimensions_of_bonding": 3, "is_polar": false, "nearest_neighbours_Å": {"As–F": 1.72, "Au–F": 2.03}, "neighbours": {"Au": "6 F (2 at 2.03 and 4 at 2.46 Å, the nearest two 180° apart)", "As": "6 F (2 at 1.72 and 4 at 1.76 Å) [AsF₆ octahedron]", "F1": "2 Au at 2.03 Å (132° apart)", "F2": "1 As at 1.72 Å", "F3": "1 As at 1.76 Å and 1 Au at 2.46 Å (As–F–Au 126°)"}, "shortest_distances_of_other_pairs_Å": {"Au–Au": 3.7}, "lowest_mixture_of_other_formulas": [{"formula": "Au(AsF6)2", "space_group": "P-1", "share_of_atoms": 0.556, "formation_energy_eV_per_atom": -1.997, "structure_is_by_analogy": true}, {"formula": "Au3(AsF6)2F6", "space_group": "P2_1/c", "share_of_atoms": 0.426, "formation_energy_eV_per_atom": -1.708, "structure_is_by_analogy": true}, {"formula": "Au", "share_of_atoms": 0.018}], "energy_above_that_mixture_meV_per_atom": 16}, "structure": {"cell": {"a": 7.406, "b": 11.094, "c": 6.972}, "sites": [["Au", "4c", 0.25, 0.25, 0.25], ["As", "4a", 0, 0, 0], ["F", "4e", 0, 0.25, 0.3691], ["F", "8h", 0, 0.0105, 0.2457], ["F", "16j", 0.1672, 0.1121, 0.9884]], "relaxed_in": "r²SCAN", "before_relaxation": {"source": "a guess, made by putting other elements into another crystal's structure, and relaxing or resizing it with learned potentials", "space_group": "Imma", "cell": {"a": 7.459, "b": 11.14, "c": 6.954}, "sites": [["Au", "4c", 0.25, 0.25, 0.25], ["As", "4a", 0, 0, 0], ["F", "4e", 0, 0.25, 0.3635], ["F", "8h", 0, 0.01, 0.2465], ["F", "16j", 0.1669, 0.1118, 0.9891]]}}, "notes_on_the_results": {"notes": ["Through its 6 F, Au shares corners with 2 Au (Au–F–Au 132°) and 4 As. Through its 6 F, As shares corners with 4 Au.", "Another structure of this formula, one built by analogy with a form of HgAsF₇, in space group P2_1/c, lies 13 meV per atom below the crystal. That structure has a formation energy of −1.833 eV per atom and 15.6 Å³ per atom, and is listed with 36 atoms in its primitive cell. On its own mesh of k-points, that structure's gap is 1.2 eV in r²SCAN (a full calculation may find another magnetic order, and a gap that differs by about 1 eV).", "The relaxed crystal is itself among the listed phases, one built by analogy with a form of CuAsF₇.", "The band gap is indirect, from the zone-boundary point k = (0, 1, 0) to the zone-boundary point k = (0.5, 0, 0.5). The least direct gap lies at the zone-boundary point k = (0.5, 0, 0.5). Here k is in the reciprocal axes of the conventional cell.", "Without a U, the gap in r²SCAN of a compound with moments on an open d shell can be several times too narrow."]}, "run_times": {"relaxation_and_ground_state": ["The learned potential PET-MAD, first guess at the structure, which DFT may not use (18 atoms): 22 s on 4 vCPUs (AMD EPYC).", "r²SCAN single point, 4 runs (18 atoms): from 10 s (72 k-points, light settings) to 16 s (4×4×4 k-mesh, spin-polarised, light settings) on 4 vCPUs (AMD EPYC), summing to 58 s.", "r²SCAN single point, 8 runs (spin-polarised): from 6 s (18 atoms, 72 k-points, light settings) to 14 s (36 atoms, 32 k-points, light settings) on 16 vCPUs (AMD EPYC), summing to 92 s.", "r²SCAN relaxation, 6 runs (spin-polarised): from 10 s (18 atoms, 72 k-points, 2 steps) to 53 s (36 atoms, 32 k-points, 9 steps) on 16 vCPUs (AMD EPYC), summing to 2.4 min.", "r²SCAN single point with band energies, 4 runs (18 atoms, spin-polarised): from 9 s (3×3×3 k-mesh, bands at 12 k-points) to 26 s (144 k-points, bands at 86 k-points) on 16 vCPUs (AMD EPYC), summing to 74 s.", "r²SCAN+SOC single point with band energies, 2 runs (18 atoms, 3×3×3 k-mesh): 17 s (with a search for the band edges over many further k-points) and 19 s (bands at 12 k-points) on 16 vCPUs (AMD EPYC).", "Together these used 97 vCPU-minutes."]}}